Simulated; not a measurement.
{"formula": "Li2Se2O7", "space_group": "Pnma", "property": "Bader charges", "method": {"name": "r²SCAN, with Bader's analysis of the density", "program": "our DFT code", "known_error": "In our tests on over 100 crystals, our DFT code's and VASP's mean charges of an element differed by 0.01 e in the median, and by about 0.3 e at most, in perchlorates, where our DFT code's match a calculation with all the electrons."}, "notes": ["Sites are numbered by element in the order of the structure's list, and are given only where an element's atoms differ by 0.05 e or more.", "A Bader charge is not an oxidation state: in a salt it's usually smaller, and in an alloy it also counts how the atoms share the space.", "Our own script averages the atoms' charges, and gives any maximum of the density on a bond between two like atoms of a non-metal or metalloid to those atoms.", "The remaining notes are on the crystal's structure and ground state.", "The gap in r²SCAN is typically 20 to 30% too narrow, by our tests."], "caution": "The crystal's structure or ground state is in some doubt; see the notes after the results.", "structure": {"cell": {"a": 13.834, "b": 8.413, "c": 5.071}, "sites": [["Li", "8d", 0.1006, 0.0679, 0.0893], ["Se", "4c", 0.2801, 0.25, 0.7596], ["Se", "4c", 0.4965, 0.25, 0.8934], ["O", "4c", 0.0605, 0.25, 0.3393], ["O", "4c", 0.1852, 0.25, 0.9462], ["O", "4c", 0.3761, 0.25, 0.0108], ["O", "8d", 0.0076, 0.0882, 0.7788], ["O", "8d", 0.2054, 0.588, 0.0955]], "relaxed_in": "r²SCAN", "starting_structure": "a calculated one from the Materials Project"}, "values": {"mean_charges_e": {"Li": 0.92, "Se": 2.94, "O": -1.1}, "charges_of_unlike_sites_e": {"O1": -1.13, "O2": -1.13, "O3": -1.0, "O4": -1.14, "O5": -1.09}, "mean_basin_volumes_Å3": {"Li": 3.2, "Se": 8.5, "O": 17.6}}, "ground_state": {"method": "r²SCAN", "program": "our DFT code", "energy_above_hull_meV_per_atom": 17, "magnetic_order": "none"}, "notes_on_the_results": {"notes": ["The remaining notes are on the crystal's structure and ground state.", "Learned potentials relaxed some other structures of this formula and put them higher, and DFT didn't calculate them, so one may still be lower."]}, "run_times": {"this_property": ["Our DFT code, r²SCAN single point with Bader charges (44 atoms, 72 k-points): 23 s on 16 vCPUs (AMD EPYC)."]}}